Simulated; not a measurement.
{"material": "rutile TiO₂ with 2 Al for Ti and 1 O vacancy in 8 formula units, in the lowest arrangement found, stress-free", "wanted": "its energy against competing phases", "series": ["rutile TiO₂ with n times 2 Al for Ti and 1 O vacancy, in the lowest arrangement found, stress-free: the share changes", "rutile TiO₂ with 2 M for Ti and 1 O vacancy in 8 formula units, in the lowest arrangement found, stress-free: M changes", "rutile TiO₂ with 2 Al for Ti in 8 formula units, made neutral, in the lowest arrangement found, stress-free: what makes it neutral changes"], "method": "Plane-wave PAW DFT in VASP 6.6.1 (a patched build, r10 and r13), at 0 K and without spin, in a neutral periodic cell, Ti₆Al₂O₁₅. It has a cutoff of 600 eV, mostly the GW potentials, a correction for Pulay stress, and 16 k-points, moved a quarter of a step off Γ. The learned potential PET-MAD relaxed all 16 distinct arrangements of the added and missing atoms. It then searched for distortions from 190 shaken starts, and PBEsol relaxed its lowest 6 minima and went on from the lowest. The arrangements had two searches, of which the second and longer favoured symmetric ones, and replaced the first only if PBEsol put it 3 meV per formula unit lower. As the cell repeats, its added Al atoms form endless sheets of sites under 4.7 Å apart. Each functional relaxed the atoms and the lattice itself, and went on downhill wherever a vibration at Γ was unstable, alone or with a strain, whose stiffness was taken from the learned potential. So only distortions with this cell's period were tried. Each other phase has its own search and relaxations, in a cell and on a k-mesh of its own. The α-PbO₂-type, brookite and corundum cells had no test of their vibrations in DFT. Since the functionals then had different forms of the brookite cell, PBEsol relaxed another functional's form too. That gave no minimum of this phase over 0.5 meV per formula unit below the one that each functional already had, which may be such a form itself. HSE06's energies are for the r²SCAN+rVV10 structures, as PBEsol's on a fine k-mesh plus the hybrid's change from it on a coarse one.", "definitions": "A formula unit is that of the undoped host, TiO₂, with its share of any added or missing atoms. Energies have no zero-point or thermal part, and no surfaces. A cell's framework is the bonds of the cations on Ti's sites, up to 1.3 times each one's mean length. The cell counts as its phase while it keeps most of the ideal framework's bonds, gains few others, and keeps roughly its shape, so it may be tilted, distorted, or rebuilt around a dopant. Coordinations are Hoppe's effective ones. Other compounds of these elements, which weren't tried, may lie lower.", "known_errors": ["Against measurements, where the first method is judged by marks that were set beforehand.", "The enthalpy from undoped rutile to anatase, brookite and α-PbO₂-type TiO₂, in r²SCAN+rVV10, PBEsol, the LDA and HSE06: 3 changes are off by 169%, 287%, 240% and 305% of their mean size (mark 50%); the sign is right in 0, 0, 0 and 0 of 3 (mark 100%). That misses.", "No energy of splitting has a check against measurements.", "Every method here puts undoped anatase, brookite and α-PbO₂-type TiO₂ below rutile, though all three are measured to lie above it.", "In four cases, finer k-meshes moved these energies by up to 1.5 meV per formula unit (6% of that difference), and HSE06's by up to 4 meV (1% of that one).", "A doped cell is one arrangement, and not an average over them. So the arrangement, and the cell's shape, can decide the sign of a change, and of a trend with the share.", "The learned potential slightly favours polar forms. Of the first 135 cells that were searched again from another seed, two ended lower, by 1 and 4 meV per formula unit. "], "doubts": ["Some of these results are doubtful; see the notes after them."], "a_formula_unit_could_split_into": {"rutile TiO₂": 0.75, "corundum Al₂O₃": 0.125}, "the α-PbO₂-type phase's energy over the rutile one's, in meV per formula unit": {"PBEsol": 17.4, "HSE06": 28.0, "methods_agree_on_the_sign": "yes"}, "the brookite phase's energy over the rutile one's, in meV per formula unit": {"PBEsol": -44.0, "HSE06": -47.3, "methods_agree_on_the_sign": "yes"}, "its energy over the compounds into which it could split, in meV per formula unit": {"PBEsol": 207.7, "HSE06": 205.4, "methods_agree_on_the_sign": "yes"}, "changes": {"from": "rutile TiO₂, stress-free", "the α-PbO₂-type phase's energy over the rutile one's, in meV per formula unit": {"PBEsol": 39.8, "HSE06": 34.2, "methods_agree_on_the_sign": "yes"}, "the brookite phase's energy over the rutile one's, in meV per formula unit": {"PBEsol": -2.7, "HSE06": -6.5, "methods_agree_on_the_sign": "no"}}, "notes_on_the_results": {"doubts": ["The anatase cell may be better seen as another phase, since in r²SCAN+rVV10 4 of its Ti's octahedra have twisted into trigonal prisms.", "The anatase cell is partly rebuilt, since its framework has 2 bonds that the ideal phase lacks."]}, "run_times": ["a search with the learned potential PET-MAD, 6 runs (10 to 24 atoms): 32 to 185 s each on 16 vCPUs (AMD EPYC, Intel Xeon).", "a search with the learned potential PET-MAD, 4 runs (23 atoms): 110 to 278 s each on 32 vCPUs (AMD EPYC, Intel Xeon).", "PBEsol relaxation in VASP, 30 runs (10 to 24 atoms): 11 to 577 s each on 16 vCPUs (AMD EPYC, Intel Xeon).", "PBEsol forces on displaced atoms in VASP, 17 runs (23 to 24 atoms): 512 to 1,400 s each on 16 vCPUs (AMD EPYC, Intel Xeon).", "r²SCAN+rVV10 relaxation in VASP, 6 runs (10 to 24 atoms): 203 to 1,492 s each on 16 vCPUs (AMD EPYC, Intel Xeon).", "PBEsol permittivity and Born charges by perturbation theory in VASP, 4 runs (23 to 24 atoms): 671 to 1,410 s each on 16 vCPUs (AMD EPYC).", "r²SCAN+rVV10 forces on displaced atoms in VASP, 9 runs (23 to 24 atoms): 610 to 1,010 s each on 16 vCPUs (AMD EPYC, Intel Xeon).", "LDA relaxation in VASP, 6 runs (10 to 24 atoms): 18 to 877 s each on 16 vCPUs (AMD EPYC, Intel Xeon).", "LDA forces on displaced atoms in VASP, 5 runs (23 to 24 atoms): 125 to 824 s each on 16 vCPUs (AMD EPYC, Intel Xeon).", "r²SCAN+rVV10 relaxation under constant forces in VASP, 2 runs (23 atoms): 763 to 1,039 s each on 16 vCPUs (AMD EPYC, Intel Xeon).", "r²SCAN+rVV10 levels on a fine mesh in VASP (23 atoms): 463 s on 16 vCPUs (Intel Xeon).", "PBEsol relaxation under constant forces in VASP, 2 runs (23 atoms): 164 to 255 s each on 16 vCPUs (AMD EPYC).", "PBEsol levels on a fine mesh in VASP, 7 runs (10 to 24 atoms): 49 to 295 s each on 16 vCPUs (AMD EPYC, Intel Xeon).", "LDA permittivity and Born charges by perturbation theory in VASP (23 atoms): 662 s on 16 vCPUs (AMD EPYC).", "LDA relaxation under constant forces in VASP, 2 runs (23 atoms): 181 to 225 s each on 16 vCPUs (AMD EPYC).", "LDA levels on a fine mesh in VASP (23 atoms): 227 s on 16 vCPUs (AMD EPYC).", "HSE06 single point in VASP, 6 runs (10 to 24 atoms): 59 to 869 s each on 32 vCPUs (AMD EPYC, Intel Xeon).", "dielectric-dependent hybrid single point in VASP (23 atoms): 530 s on 32 vCPUs (Intel Xeon)."]}